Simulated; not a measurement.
{"formula": "ZnMoO4·H2O", "space_group": "C2/c", "property": "band gap", "method": {"name": "HSE06, without phonons or spin–orbit coupling, but for the values that name the coupling", "program": "dft"}, "notes": ["HSE06's band edges were sought on its k-mesh, at points where the ground state's bands lie at or near their edges, and where its own levels pointed to a narrower gap. So a place that symmetry doesn't fix is usually taken from those bands, and is only rough.", "Coordinates of k are in the reciprocal axes of the conventional cell."], "structure": {"cell": {"a": 7.157, "b": 8.544, "c": 8.022, "beta": 118.54}, "sites": [["Zn", "4a", 0, 0, 0], ["Mo", "4e", 0, 0.3195, 0.25], ["O", "4e", 0, 0.8725, 0.25], ["O", "8f", 0.1212, 0.2034, 0.1449], ["O", "8f", 0.2014, 0.4356, 0.4254], ["H", "8f", 0.1243, 0.1973, 0.8036]], "relaxed_in": "r²SCAN", "starting_structure": "a calculated one from the Open Quantum Materials Database"}, "values": {"band_gap_eV": 4.88, "gap_type": "indirect", "valence_top_at": "near k = (0.54, 0.01, −0.4)", "conduction_bottom_at": "zone-boundary point k = (0, 1, 0)", "least_direct_gap_eV": 4.96, "least_direct_gap_at": "zone-boundary point k = (0, 1, 0)", "band_gap_with_spin_orbit_eV": 4.88}, "ground_state": {"method": "r²SCAN", "program": "dft", "energy_above_hull_meV_per_atom": 9, "band_gap_eV": 3.64, "magnetic_order": "none"}, "notes_on_the_results": {"notes": ["Spin–orbit coupling doesn't change the gap in r²SCAN on this structure, and so is taken not to change HSE06's."], "on_the_method": {"known_error": "In our tests on 35 oxides of early transition metals to which it gave over 4 eV, HSE06's gap was always wider than the measured one, mostly an edge of absorption, by 1.0 eV on average."}}, "run_times": {"this_property": ["HSE06 single point with band energies (18 atoms, 30 k-points, bands at 5 k-points): 17 s on 16 vCPUs (Intel Xeon).", "r²SCAN+SOC single point with band energies (18 atoms, 45 k-points, with a search for the band edges over many further k-points): 21 s on 16 vCPUs (Intel Xeon).", "Together these used 10 vCPU-minutes.", "Of these, the runs added for a study of the band edges with spin–orbit coupling (methods run: r²SCAN+SOC) used 5.6 vCPU-minutes.", "A calculation may also rest on runs that weren't added for it."]}}